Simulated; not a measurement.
{"formula": "CmMoO4Cl", "space_group": "Pc", "property": "electric field gradients and quadrupole couplings", "method": {"name": "r²SCAN", "program": "dft", "known_error": "In our tests on 74 crystals, none a known magnet or with a U, 83 quadrupole couplings lay typically 10% from the measured ones, but small ones can be far off, and in four salts with nearly degenerate d orbitals Fe's Mössbauer splittings were mostly 1.6 to 3 times too large."}, "notes": ["The gradients are for atoms at rest. Vzz is the tensor's principal value of largest size. A coupling is the size of eQVzz/h, for the isotope's tabulated quadrupole moment Q (Stone, IAEA, INDC(NDS)-0833, 2021). A site's number counts its element's sites in the structure's order.", "Spin–orbit coupling is left out, which can move the gradients at and beside Cm. In our tests it moved some heavy elements' by next to nothing, and Bi's in Bi₂Se₃ by over half.", "The gradients are those of the magnetic state, whose order, uneven filling of the orbitals or slight distortion can give a site a gradient or an asymmetry that the structure's symmetry forbids. Where it makes a site's atoms differ, the largest is given. An NQR line leaves out the hyperfine field of that order, which would split it.", "The remaining notes are on the crystal's structure and ground state.", "Nearly all the compounds of Cm from which the hull is built are copies of like elements' compounds, so a missing competing phase is likelier than usual.", "The gap in r²SCAN is typically 20 to 30% too narrow, by our tests.", "With spin–orbit coupling a gap in r²SCAN is usually too narrow, so it needn't be nearer the real one than the gap without.", "r²SCAN can choose the wrong magnetic order, or give one to a crystal that really has none."], "caution": "Some of these results are doubtful; see the notes after them.", "values": {"sites": {"Cm1": {"Vzz_1e21_V_per_m2": null}, "Cm2": {"Vzz_1e21_V_per_m2": null}, "Mo1": {"Vzz_1e21_V_per_m2": 7.98, "asymmetry": 0.36, "isotope": "95Mo", "quadrupole_coupling_size_MHz": 4.25, "highest_NQR_line_MHz": 1.24}, "Mo2": {"Vzz_1e21_V_per_m2": 8.21, "asymmetry": 0.4, "isotope": "95Mo", "quadrupole_coupling_size_MHz": 4.37, "highest_NQR_line_MHz": 1.27}, "O1": {"Vzz_1e21_V_per_m2": 3.52, "asymmetry": 0.95, "isotope": "17O", "quadrupole_coupling_size_MHz": 2.18, "highest_NQR_line_MHz": 0.581}, "O2": {"Vzz_1e21_V_per_m2": 3.52, "asymmetry": 0.99, "isotope": "17O", "quadrupole_coupling_size_MHz": 2.18, "highest_NQR_line_MHz": 0.578}, "O3": {"Vzz_1e21_V_per_m2": -2.58, "asymmetry": 0.84, "isotope": "17O", "quadrupole_coupling_size_MHz": 1.6, "highest_NQR_line_MHz": 0.434}, "O4": {"Vzz_1e21_V_per_m2": 2.74, "asymmetry": 0.69, "isotope": "17O", "quadrupole_coupling_size_MHz": 1.7, "highest_NQR_line_MHz": 0.472}, "O5": {"Vzz_1e21_V_per_m2": 2.7, "asymmetry": 0.74, "isotope": "17O", "quadrupole_coupling_size_MHz": 1.67, "highest_NQR_line_MHz": 0.462}, "O6": {"Vzz_1e21_V_per_m2": -2.75, "asymmetry": 0.75, "isotope": "17O", "quadrupole_coupling_size_MHz": 1.7, "highest_NQR_line_MHz": 0.468}, "O7": {"Vzz_1e21_V_per_m2": 3.35, "asymmetry": 0.94, "isotope": "17O", "quadrupole_coupling_size_MHz": 2.07, "highest_NQR_line_MHz": 0.554}, "O8": {"Vzz_1e21_V_per_m2": -3.73, "asymmetry": 0.94, "isotope": "17O", "quadrupole_coupling_size_MHz": 2.31, "highest_NQR_line_MHz": 0.617}, "Cl1": {"Vzz_1e21_V_per_m2": -4.45, "asymmetry": 0.48, "Vzz_axis": "at 72° to its shortest bond (to Cm)", "isotope": "35Cl", "quadrupole_coupling_size_MHz": 8.79, "highest_NQR_line_MHz": 4.56}, "Cl2": {"Vzz_1e21_V_per_m2": -4.42, "asymmetry": 0.51, "Vzz_axis": "at 69° to its shortest bond (to Cm)", "isotope": "35Cl", "quadrupole_coupling_size_MHz": 8.73, "highest_NQR_line_MHz": 4.55}}}, "structure": {"cell": {"a": 9.47, "b": 5.832, "c": 7.791, "beta": 90.13}, "sites": [["Cm", "2a", 0, 0.0547, 0], ["Cm", "2a", 0.4191, 0.4447, 0.2486], ["Mo", "2a", 0.5651, 0.0031, 0.0294], ["Mo", "2a", 0.854, 0.4935, 0.7787], ["O", "2a", 0.4741, 0.2705, 0.5283], ["O", "2a", 0.4801, 0.2629, 0.9587], ["O", "2a", 0.5505, 0.0742, 0.2512], ["O", "2a", 0.6723, 0.4939, 0.7426], ["O", "2a", 0.7468, 0.0131, 0.4966], ["O", "2a", 0.8677, 0.4245, 0.001], ["O", "2a", 0.9389, 0.2289, 0.279], ["O", "2a", 0.9456, 0.238, 0.71], ["Cl", "2a", 0.1909, 0.4814, 0.9934], ["Cl", "2a", 0.2282, 0.0167, 0.2486]], "relaxed_in": "r²SCAN", "starting_structure": "a guess, made by putting other elements into another crystal's structure, with its cell estimated from like compounds, by learned potentials and a fit to DFT's volumes"}, "ground_state": {"method": "r²SCAN", "program": "dft", "energy_above_hull_meV_per_atom": 0, "magnetic_order": "antiferromagnetic"}, "notes_on_the_results": {"notes": ["In 10²¹ V/m², Vzz comes out as −21.7 (asymmetry 0.49) at Cm1 and −22.2 (asymmetry 0.46) at Cm2. That isn't given as a value, since the f shell may be partly filled, and this calculation can't be relied on for which of its orbitals are filled.", "By Löwdin's projections, Cl1's p orbital along the axis of Vzz holds 1.87 electrons, and the two across it 1.80 each on average; Cl2's p orbital along the axis of Vzz holds 1.87 electrons, and the two across it 1.80 each on average. These counts move charge from anions to cations, so they compare only between sites with like neighbours, and to about 0.03 electron. In our tests an imbalance of under 0.2 electron followed the gradient poorly.", "Where the asymmetry is near 1, Vzz's sign and axis say little."]}, "run_times": {"this_property": ["r²SCAN single point with electric field gradients (28 atoms, 90 k-points, spin-polarised): 2.0 min on 16 vCPUs (Intel Xeon).", "r²SCAN single point (28 atoms, 90 k-points, spin-polarised): 2.5 min on 16 vCPUs (AMD EPYC).", "Together these used 72 vCPU-minutes."]}}